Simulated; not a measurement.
{"formula": "Y4TeSeS2", "space_group": "P2/m", "property": "Bader charges", "method": {"name": "r²SCAN, with Bader's analysis of the density", "program": "our DFT code", "known_error": "In our tests on over 100 crystals, our DFT code's and VASP's mean charges of an element differed by 0.01 e in the median, and by about 0.3 e at most, in perchlorates, where our DFT code's match a calculation with all the electrons."}, "notes": ["Sites are numbered by element in the order of the structure's list, and are given only where an element's atoms differ by 0.05 e or more.", "A Bader charge is not an oxidation state: in a salt it's usually smaller, and in an alloy it also counts how the atoms share the space.", "Our own script averages the atoms' charges, and gives any maximum of the density on a bond between two like atoms of a non-metal or metalloid to those atoms.", "Electrons between the atoms, as in an electride, count as an atom's unless the density has a maximum there.", "The values leave out spin–orbit coupling."], "values": {"mean_charges_e": {"Y": 1.68, "Te": -1.45, "Se": -1.53, "S": -1.86}, "charges_of_unlike_sites_e": {"Y1": 1.7, "Y2": 1.65, "S1": -1.76, "S2": -1.96}, "mean_basin_volumes_Å3": {"Y": 16.1, "Te": 38.4, "Se": 32.7, "S": 27.6}}, "structure": {"cell": {"a": 7.018, "b": 4.032, "c": 7.137, "beta": 108.97}, "sites": [["Y", "2m", 0.2506, 0, 0.7163], ["Y", "2n", 0.2747, 0.5, 0.2916], ["Te", "1a", 0, 0, 0], ["Se", "1e", 0.5, 0.5, 0], ["S", "1f", 0, 0.5, 0.5], ["S", "1g", 0.5, 0, 0.5]], "relaxed_in": "r²SCAN", "starting_structure": "a calculated one from the Alexandria database"}, "ground_state": {"method": "r²SCAN", "program": "our DFT code", "energy_above_hull_meV_per_atom": 33, "magnetic_order": "none"}, "run_times": {"this_property": ["Our DFT code, r²SCAN single point with Bader charges (8 atoms, 432 k-points): 10 s on 16 vCPUs (AMD EPYC)."]}}